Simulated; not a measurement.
{"formula": "V6RuRh5", "space_group": "P2/m", "property": "orbital make-up of the electronic states", "method": {"name": "r²SCAN, with Löwdin's projections of the states", "program": "our DFT code", "known_error": "In our tests on 61 crystals, our DFT code and VASP agreed within 0.05 eV on a centre and 1 point on a share nine times in ten, but another choice of orbitals often changes a share by 10 to 60% of itself, and typically moves a centre by 0.1 eV, or by 0.3 for an early metal's d and 0.7 for a metal's p."}, "notes": ["Our DFT code projects the states on free atoms' orbitals, made orthogonal by Löwdin's method, and our own script averages over energy, so counts and shares are approximate.", "A shell's centre is the mean energy of the middle 80% of its filled states, over all its element's atoms, and its marks are the means around their 10% and 90% points. Its count includes its share of the bonds, so a formally empty shell has one too.", "Energies are from the Fermi level, and states are counted down to −12 eV, or −17 for V 3d. A shell may have gaps between its marks, so its centre is a mean and needn't be a level. Weight in a distant band can pull a mark far out, and the centre too.", "Densities of states are of both spins, and are converged to about 5%, except beside narrow peaks and in dips. Those at the Fermi level are averaged over about 0.1 eV, so beside a steep edge they take in its tail.", "The rest of the states lies in shells that aren't named, such as most elements' outer s, or in no orbital, as between the atoms. Most metals' empty p shells aren't projected on, so their neighbours' counts and shares take in part of that weight.", "The remaining notes are on the crystal's structure and ground state.", "r²SCAN can give a metal moments that are too large, or that the real one lacks, and can choose the wrong order."], "values": {"filled_shells": {"V 3d": {"electrons_per_atom": 3.8, "centre_eV": -2.09, "lower_mark_eV": -4.6, "upper_mark_eV": -0.3}, "Ru 4d": {"electrons_per_atom": 7.3, "centre_eV": -2.98, "lower_mark_eV": -4.9, "upper_mark_eV": -1.0}, "Rh 4d": {"electrons_per_atom": 8.2, "centre_eV": -3.27, "lower_mark_eV": -4.9, "upper_mark_eV": -1.3}}, "states_at_the_fermi_level_per_eV_per_atom": 0.65, "mean_states_per_eV_per_atom_in_ranges_from_the_fermi_level": {"−1.5 to 0 eV": 1.02, "−0.3 to 0 eV": 0.9, "0 to 0.3 eV": 0.59, "0 to 1.5 eV": 1.21}, "shares_at_the_fermi_level_percent": {"V 3d": 61, "Rh 4d": 21, "Ru 4d": 5, "the rest": 13}, "states_at_the_fermi_level_per_eV_per_atom_of_its_element": {"V 3d": 0.79, "Ru 4d": 0.36, "Rh 4d": 0.33}}, "structure": {"cell": {"a": 4.453, "b": 5.589, "c": 6.542, "beta": 96.81}, "sites": [["V", "2i", 0, 0.2477, 0], ["V", "4o", 0.2818, 0.2481, 0.6907], ["Ru", "1d", 0.5, 0, 0], ["Rh", "1e", 0.5, 0.5, 0], ["Rh", "2m", 0.2186, 0, 0.3569], ["Rh", "2n", 0.2185, 0.5, 0.3539]], "relaxed_in": "r²SCAN", "starting_structure": "a calculated one from the Alexandria database"}, "ground_state": {"method": "r²SCAN", "program": "our DFT code", "energy_above_hull_meV_per_atom": 25, "magnetic_order": "antiferromagnetic"}, "notes_on_the_results": {"notes": ["Within 1.5 eV of the Fermi level the density of states, per eV and atom and averaged over about 0.1 eV, is highest (1.91) at +0.95 eV. Within 1.5 eV of the Fermi level it is lowest (0.55) at +0.45 eV."]}, "run_times": {"this_property": ["Our DFT code, r²SCAN single point with density of states (12 atoms, 336 k-points, 1,800-point k-mesh for the density of states, spin-polarised): 3.9 min on 16 vCPUs (AMD EPYC)."]}}